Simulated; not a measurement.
{"film": "amorphous In–Ga–Zn oxide (In:Ga:Zn = 3:1:2)", "defect": "one H in an oxygen vacancy", "method": "Plane-wave PAW DFT in VASP 6.6.1, with the potentials In_d, Ga_d_GW, Zn, O and H, at 450 eV, in a periodic amorphous cell of about 72 metal atoms, made self-consistent at the one k-point (¼, ¼, ¼). Each run begins with a rough one in PBEsol, which in a charged cell gives a BRMIX warning, as it starts from neutral atoms. Every run is a single point at a structure that r²SCAN relaxed in our DFT code, in a cell that a learned potential had quenched. A defect's structure is a minimum from a search about one site. It needn't be the lowest there, nor its charge the stable one. The cell has one defect for about 100 O, and a uniform background cancels any charge. Its O are matched to the perfect film's by the least movement, which also names any vacant site, and a distance from the defect is from the nearest of that site and its H. r²SCAN and LAK are meta-GGAs, and HSE06 is a screened hybrid. A quadrupole coupling, as NMR sees it, is C_Q = eQV_zz/h, where V_zz is the largest principal value in size of the electric field gradient at the nucleus, with the atoms at rest and no spin. η is that tensor's asymmetry, from 0 to 1, and near 1 the sign of C_Q means little. Q is 2.85783 for ²H, −25.58 for ¹⁷O, 772 for ¹¹⁵In, 107 for ⁷¹Ga and 122 for ⁶⁷Zn, in mb (Pyykkö, Mol. Phys. 116, 1328, 2018), the last good to 8%. The cores are frozen, so their polarisation is left out. The atoms described are any H, any hydroxyl's O, the nearest metal to any H on metal and, where electrons are trapped, the nearby metal or pair of metals whose spheres gain most s electrons in r²SCAN. Beside an H, those must also match the metals that hold the electrons in our DFT code. If that leaves no O or no metal, the most changed one is added, which is that within 4 Å whose 1s level the defect moves most, up or down. In, Ga and Zn count as bonded to O within 2.65, 2.35 and 2.5 Å, and to H within 2.45, 2.2 and 2.25, and H to O within 1.3.", "film's_making": "The film is modelled by 7 cubic, periodic and stoichiometric cells of 168 atoms, with no surface and no hydrogen of their own. A learned potential cooled each from a melt, at 10 K/ps from 1,900 to 700 K, at no pressure. 1 more of this film's cells was dropped for beginning to crystallise. r²SCAN relaxed the cells to zero pressure, though a cube keeps a shear stress of about 1 GPa, and aged them: it put a vacancy (neutral, and +2) or a proton at each O, or a hydride beside each metal atom, relaxed, undid that and relaxed again, and kept any form that was over 0.04 eV lower with no O–O or metal–metal bond. A wider search can still find lower ones. A sputtered or ALD film isn't made so, and its structure may differ.", "known_errors": "Against PySCF's r²SCAN with all electrons in 11 small molecules, the gradients at In, Ga and Zn were on average 10 to 12% too small with the usual potentials, and 2 to 4% with semicore ones, which free the next s and p shells. With either they were about 4% too small at O, and 3% too large at H. In four cells of amorphous InGaZnO₄, semicore potentials raised In's by 10%, Ga's by 9% and Zn's by 4%. No value here is corrected for that. In five defects' cells with the usual potentials, a cutoff of 600 eV or four k-points moved an element's in r²SCAN by under 1% on average. No larger cell was tried, and no second code has repeated a film.", "lab_check": "Against seven measured couplings of Zn, Ga and O in crystalline oxides and hydroxides, r²SCAN's median miss was 20%, which misses our bar of 15%, LAK's 20% and HSE06's 18%. r²SCAN's were 20 to 26% too small at three Ga, 43% at the one Zn, and up to 17% too large at three O. With semicore potentials, which we tried afterwards, its median miss was 18%. We found none at In or H, or in a film.", "series": "Quadrupole couplings: single H atoms in oxygen vacancies in amorphous In–Ga–Zn oxide (In:Ga:Zn = 3:1:2)", "cell": {"name": "cell 6, site 90", "atoms_with_no_defect": "In36 Ga12 Zn24 O96", "side_Å": 12.86, "film's_density_g/cm³": 6.19}, "charge": "−1", "hydrogen_is": "H on metal", "metals_about_the_vacant_site_in_the_perfect_film": "In3", "atoms_within_4_Å_of_the_defect_or_described_below,_by_their_numbers_in_this_cell,_xyz_in_Å": "the vacant site: -0.09 0.59 0.65; H 167: 0.00 0.00 0.00; In 9: 1.63 -0.76 0.12; In 26: -0.05 2.43 1.26; In 2: -1.74 0.97 -0.82; O 132: -2.29 -0.96 -0.07; O 159: 0.80 -2.60 -0.74; Zn 63: -1.17 -2.48 -0.69; O 126: 1.04 2.88 -0.65; O 117: -0.59 1.18 -2.58; O 111: 2.16 -0.28 -1.94; O 150: -1.95 2.83 -0.01; Zn 65: 1.53 1.68 -2.20; O 149: 3.14 0.70 0.36; O 78: 2.43 -1.84 1.68; Zn 48: 1.56 -2.11 -2.57; O 102: 2.54 0.65 3.28; Zn 57: 2.89 2.86 0.13; O 161: -1.43 1.48 4.14; O 140: -3.55 0.22 2.47; Ga 40: -3.57 -1.17 1.24", "about_this_form": ["In r²SCAN this form's highest filled level lies over the conduction edge or within 0.3 eV of it, so in a larger cell the band may take its electrons.", "Its H is bonded as at charge +1, and metals nearby trap the two further electrons. Except in Ga-rich films with no In, such forms nearly always lie over their site's form at +1 in HSE06, even with the Fermi level at the conduction edge.", "The film doesn't go back once this defect is undone, so its changes include a lasting rearrangement."], "nuclei": [{"nucleus": "²H of atom 167", "is": "an H on metal", "neighbours_(and_how_many_O_each_metal_has)": "In at 1.81 Å (4 O), In at 2.16 Å (4 O); nearest O at 2.49 and 2.81 Å", "C_Q_MHz": {"r²SCAN": 0.063, "LAK": 0.066, "HSE06": 0.065}, "η": {"r²SCAN": 0.01, "LAK": 0.03, "HSE06": 0.01}}, {"nucleus": "¹⁷O of atom 161", "is": "the most changed O within 4 Å", "neighbours_(and_how_many_O_each_metal_has)": "Ga at 1.83 Å (4 O), Zn at 2.06 Å (4 O), In at 2.07 Å (5 O)", "from_the_defect_Å": 3.84, "in_the_perfect_film": "Ga at 1.85 Å (4 O), Zn at 2.06 Å (4 O), In at 2.08 Å (5 O)", "moved_from_there_Å": 0.08, "in_the_perfect_film_in_r²SCAN": {"C_Q_MHz": 3.97, "η": 0.62}, "C_Q_MHz": {"r²SCAN": 4.15, "LAK": 3.82, "HSE06": 4.38}, "η": {"r²SCAN": 0.49, "LAK": 0.52, "HSE06": 0.48}}, {"nucleus": "¹¹⁵In of atom 9", "is": "the nearest metal to an H on metal", "neighbours": "O at 2.06, 2.11, 2.17 and 2.19 Å; H at 1.81 Å; nearest metal Zn at 3.01 Å", "from_the_defect_Å": 1.81, "in_the_perfect_film": "O at 2.08, 2.10, 2.12, 2.18 and 2.19 Å; nearest metal Zn at 3.04 Å", "moved_from_there_Å": 0.17, "in_the_perfect_film_in_r²SCAN": {"C_Q_MHz": 127, "η": 0.55}, "C_Q_MHz": {"r²SCAN": 226, "LAK": 223, "HSE06": 236}, "η": {"r²SCAN": 0.73, "LAK": 0.75, "HSE06": 0.73}}, {"nucleus": "¹¹⁵In of atom 26", "is": "a metal with a share of the trapped electrons", "neighbours": "O at 2.18, 2.24 and 2.33 Å; nearest metal Zn at 3.04 Å", "from_the_defect_Å": 1.95, "in_the_perfect_film": "O at 2.09, 2.10, 2.12, 2.19 and 2.26 Å; nearest metal Zn at 3.06 Å", "moved_from_there_Å": 0.22, "s_electrons_gained_in_r²SCAN": 0.34, "in_the_perfect_film_in_r²SCAN": {"C_Q_MHz": -233, "η": 0.54}, "C_Q_MHz": {"r²SCAN": 179, "LAK": 182, "HSE06": 188}, "η": {"r²SCAN": 0.51, "LAK": 0.59, "HSE06": 0.53}}], "other_atoms_within_4_Å": {"columns": "the atom (and its neighbours), its distance from the defect in Å, C_Q in MHz in the perfect film in r²SCAN, the same here in r²SCAN, LAK and HSE06, and η here in r²SCAN", "rows": ["In 2 (4 O and 1 H, was 5 O) 2.16 116 -147 -146 -160 0.92", "O 132 (InGaZn2) 2.49 3.97 4.31 4.03 4.48 0.80", "O 159 (In2Zn2) 2.82 1.61 1.81 1.67 1.94 0.73", "Zn 63 (4 O) 2.83 -20.2 -18.9 -19.1 -19.6 0.87", "O 126 (In2Zn2) 2.87 2.72 1.63 1.54 1.66 0.54", "O 117 (InGaZn2) 2.90 3.10 -3.02 2.88 -3.18 0.99", "O 111 (In2Zn2) 2.92 2.41 2.33 2.29 2.33 0.91", "O 150 (In3Zn) 2.99 -1.71 -3.29 -3.01 -3.47 0.43", "Zn 65 (5 O) 3.16 -6.7 -6.8 -7.1 7.3 0.98", "O 149 (In2GaZn) 3.23 -2.02 -2.23 -2.10 -2.37 0.74", "O 78 (InGaZn) 3.48 5.11 5.29 4.94 5.49 0.60", "Zn 48 (4 O) 3.67 -15.4 -17.4 -17.6 -17.9 0.54", "O 102 (GaZn3) 3.72 -3.28 3.89 3.69 4.00 0.69", "Zn 57 (5 O, was 6 O) 3.79 15.8 21.3 21.8 21.3 0.49", "O 140 (InGa2) 3.93 5.17 4.66 4.35 4.87 0.66", "Ga 40 (4 O) 3.94 8.6 8.5 8.6 9.0 0.63"]}, "run_times": ["r²SCAN ground state, with core levels and field gradients, in VASP, 2 runs (168 atoms): 581 to 914 s each on 16 vCPUs (AMD EPYC, Intel Xeon).", "LAK ground state, with core levels and field gradients, in VASP (168 atoms): 591 s on 16 vCPUs (AMD EPYC).", "HSE06 ground state, with core levels and field gradients, in VASP (168 atoms): 3,085 s on 16 vCPUs (AMD EPYC)."]}